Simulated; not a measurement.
{"subject": "A step of wet etching: the Si–H bond of SiH(SiH₃)₂–H, attacked in water by H₂O₂ with F⁻, as an oxidant, with 3 further water molecules", "context": "The cluster is a free molecule that stands for one site of silicon, with no lattice to hold it. The etchant is met in buffered HF with H₂O₂. Clusters and etchants are crossed systematically, so this needn't be a workable etch, and one step's rate isn't a film's etch rate.", "cluster_smiles": "[SiH3][SiH:1]([SiH3])[H:2]", "etchant_smiles": "[OH:3][OH:4].[F-]", "numbered_atoms": "1 is the centre, 2 leaves it, and 3 or an atom like it attacks, and parts from 4. Protons on N, O, S and halogens are free to move, so the names are of the starting forms.", "total_charge": -1, "method": {"search": "A learned potential (OrbMol-v2), with a correction for the solvent that we fitted to DFT, searched at random for the complexes, intermediates and saddles, with protons passing directly or by way of the other molecules. It kept only paths on which the named etchant breaks the named bond, though a water may bind the centre too, and which leave the cluster's other bonds whole. So an attack by another of the molecules, on another bond or on a capping group may be faster. Most of that search ran on a quicker network that we taught to copy the potential, which then refined the lowest. All structures are closed shells, so no path by way of radicals, or of the solid's own electrons and holes, was searched.", "structures_and_vibrations": "B3LYP-D4 in PySCF, in a C-PCM continuum of water with SMD's radii (but at least 2 Å for metals), then converged the lowest candidates, followed each saddle downhill to both its ends by relaxations in short steps, and gave the vibrations, by differences of its forces. Its basis is def2-SVP on H to F, and def2-TZVP on heavier atoms without the main groups' f functions, with diffuse functions on N, chalcogens and halogens. Every structure, vibration and energy here is from DFT or beyond. ", "energies": "Final energies are single points by PySCF, in the def2-TZVPD basis with density fitting, in SMD's continuum of water at 25 °C, with SMD18's radii for Br and I and at least 2 Å for each metal. Elements past Kr have def2's scalar-relativistic core potentials, and there is no other relativity, no spin–orbit coupling and no counterpoise correction. The second continuum is C-PCM, with 1.2 times the van der Waals radii (1.32 Å for H, and at least 2.4 Å for metals) and no surface tensions. The values in a vacuum are on the same structures. There most ions with two or more negative charges don't bind their last electrons, which only the basis holds in. CCSD(T) is a composite estimate of its basis limit in a vacuum, with ωB97M-V's solvation energy added: Hartree–Fock in quadruple zeta, MP2's correlation extrapolated from triple and quadruple zeta (both by PySCF), and Psi4's DLPNO-CCSD(T) less its local MP2 in triple zeta, with its normal cut-offs, but for a tight one on pairs and looser ones on triples. The bases are jun-cc-pV(n+d)Z for H, B to F and Al to Cl, cc-pwCVnZ for the d block, and aug-cc-pwCVnZ less its highest diffuse shell for the heavier p block, with core potentials from Cu on. The d block's outer cores and the heavier p block's d shells are correlated, and other cores are frozen. On 14 small reactions of ours, the local approximation was 0.014 eV (0.6% of their mean size) from canonical CCSD(T) on average, and at most 0.04 eV (3%), and bound every complex a little too weakly.", "charges_and_bond_orders": "Charges, Wiberg's bond orders (both in intrinsic atomic orbitals) and frontier levels are ωB97M-V's in SMD. Atoms are numbered by their lines in that point's own structure, and angles are in degrees.", "free_energies": "A free energy adds to each method's energy the zero-point and thermal terms of a rigid rotor and harmonic oscillator, with Grimme's free-rotor entropy for soft modes, at 1 mol/L. Each state is the lowest arrangement that was found for it, with no symmetry number or entropy of conformers, so values are for one bond. Changes of conformer and of hydrogen bonds, the moves of protons away from an intermediate's centre or within the reactants' and products' complexes, and a metal's uptake of water are all taken to be fast.", "barriers_and_rates": "The barrier is the largest rise in free energy along the path, from the separate reactants, their complex, or any intermediate that is reached before that rise's top. B3LYP-D4, with estimated thermal terms, judges which minima off the path are so reached. But where such a minimum seemed deep enough to raise the barrier, and its way in lay within about 30 kJ/mol of that top, ωB97M-V at 25 °C settles it for all methods. Every method's barrier is along the path that is lowest by ωB97M-V, which needn't be its own lowest. Rates are Eyring's, with no tunnelling or recrossing. The continuum is that of pure water at 25 °C at every temperature, which is a rough stand-in for a hot or concentrated bath, and its own entropy is counted in the energy. Bringing molecules together costs a gas's entropy here, so a barrier from the separate reactants probably grows too fast with temperature, by roughly 15 kJ/mol in 100 K, and these rates give no reliable activation energy."}, "known_errors": "These calculations missed their check against measurements, in every method. On 31 measured rates of molecules in water, ωB97M-V's barriers are 13 kJ/mol (17%) off on average, which is over a hundredfold in rate. It orders 49 of 53 clearly different pairs of molecules' rates rightly, but its differences are about as far off as the measured ones are large. Against 19 etch rates of Si, Ge and their compounds, each taken as one site's barrier, it's 27 kJ/mol (30%) off, and orders only 16 of 21 clear pairs rightly, so it doesn't predict selectivities. Its 22 activation energies are 30 kJ/mol (51%) too low on average. No molecule tested an oxidation, fluoride's attack on Si, or any bond of Si or Ge but Si–O, and nothing tested HfO₂, ZrO₂, a low-k film or any III–V compound but AlN. For Si–Si and Si–H bonds, ωB97M-V's barriers are 4 kJ/mol (5%) off on average against five etch rates of silicon, in baths with no oxidant. In our oxidations by peroxides, ωB97M-V is on average 14 kJ/mol (about 12% of the barrier) above CCSD(T) at 100 highest saddles whose O–O is over 1.7 Å, by up to 49, but on average level with it at 292 shorter ones. So a barrier with a long O–O is probably too high, and its choice between two mechanisms with unlike O–O lengths is unreliable. The products' complex is the lowest oxidised form that was found, which may lie further steps beyond the last saddle. In our own tests, three new searches in place of the one, with an earlier and less thorough way of following them up, moved 102 barriers by 4 kJ/mol (6%) on average, 13 of them by over 10, and by at most 26. Converging and vibrating the structures again in a triple-zeta basis on every atom moved 21 smaller cases' barriers by 1.2 kJ/mol (1.4%) on average, and by at most 4. The forces leave out the grid's response. Adding it, on a finer grid, moved 34 structures' free energies by 0.3 kJ/mol on average (0.4% of a typical barrier), and by at most 3.", "separate_reactants": {"about": "The zero of every level is the cluster alone at 1 mol/L, and the etchant together with its waters at 1 mol/L, each in the continuum. That leaves out the coming together of F⁻ and H₂O₂ from a dilute bath, whose free energy is −6 kJ/mol by ωB97M-V at 1 mol/L, from three waters round each. The etchant's waters are arranged as in a further search, for forms with fewer hydrogen bonds, whose softer vibrations lower the free energy. ", "cluster": {"centre": "Si2", "centre's_charge": 0.2, "centre's_neighbours": [{"atoms": "Si2–H7", "group": "H, which leaves", "length_ang": 1.489, "bond_order": 0.96, "charge": -0.11}, {"atoms": "Si2–Si1", "group": "SiH₃", "length_ang": 2.347, "bond_order": 1.01, "charge": 0.4, "angle_from_the_leaving_atom": 110}, {"atoms": "Si2–Si3", "group": "SiH₃", "length_ang": 2.348, "bond_order": 1.01, "charge": 0.4, "angle_from_the_leaving_atom": 110}, {"atoms": "Si2–H8", "group": "H", "length_ang": 1.489, "bond_order": 0.96, "charge": -0.11, "angle_from_the_leaving_atom": 108}], "highest_filled_eV": -9.796, "lowest_empty_eV": 1.121}, "etchant_with_its_waters": {"molecules": "H₂O₂ + F⁻ + 3 H₂O", "highest_filled_eV": -10.671, "imaginary_modes_counted_as_real_per_cm": ["10i"]}}, "mechanism": "oxidation in several steps", "lowest_path_found": [{"point": "the reactants' complex", "molecules": "Si₃H₈ + H₂O₂ + F⁻ + 3 H₂O", "free_energy_at_25_C_kJ_per_mol": {"ωB97M-V": 39.8, "PBE0-D3(BJ)": 36.2, "r²SCAN-D4": 35.5, "LC-ωPBE-D3(BJ)": 40.3, "CCSD(T)": 43.2, "ωB97M-V in C-PCM": 42.3}, "energy_without_thermal_terms_by_ωB97M-V_kJ_per_mol": -28.3, "centre": "Si2", "centre's_charge": 0.19, "centre's_neighbours": [{"atoms": "Si2–H4", "group": "H, which leaves", "length_ang": 1.49, "bond_order": 0.96, "charge": -0.11}, {"atoms": "Si2–Si1", "group": "SiH₃", "length_ang": 2.347, "bond_order": 1.01, "charge": 0.4, "angle_from_the_leaving_atom": 109}, {"atoms": "Si2–Si3", "group": "SiH₃", "length_ang": 2.347, "bond_order": 1.01, "charge": 0.4, "angle_from_the_leaving_atom": 109}, {"atoms": "Si2–H14", "group": "H", "length_ang": 1.486, "bond_order": 0.96, "charge": -0.11, "angle_from_the_leaving_atom": 108}]}, {"point": "saddle 1", "what": "Between the two ends of its descents, Si2–F7 forms.", "unstable_mode_per_cm": "112i", "that_mode_mostly_changes": ["Si2–F7"], "free_energy_at_25_C_kJ_per_mol": {"ωB97M-V": 78.0, "PBE0-D3(BJ)": 78.2, "r²SCAN-D4": 76.3, "LC-ωPBE-D3(BJ)": 85.9, "CCSD(T)": 89.3, "ωB97M-V in C-PCM": 69.3}, "energy_without_thermal_terms_by_ωB97M-V_kJ_per_mol": 7.4, "centre": "Si2", "centre's_charge": 0.37, "centre's_neighbours": [{"atoms": "Si2–H4", "group": "H, which leaves", "length_ang": 1.484, "bond_order": 0.94, "charge": -0.13}, {"atoms": "Si2–Si1", "group": "SiH₃", "length_ang": 2.401, "bond_order": 0.91, "charge": 0.27, "angle_from_the_leaving_atom": 99}, {"atoms": "Si2–Si3", "group": "SiH₃", "length_ang": 2.34, "bond_order": 0.99, "charge": 0.37, "angle_from_the_leaving_atom": 119}, {"atoms": "Si2–F7", "group": "F", "length_ang": 2.219, "bond_order": 0.15, "charge": -0.72, "hydrogen_bonds_accepted": 1, "angle_from_the_leaving_atom": 80}, {"atoms": "Si2–H14", "group": "H", "length_ang": 1.487, "bond_order": 0.93, "charge": -0.15, "angle_from_the_leaving_atom": 117}], "other_imaginary_modes_counted_as_real_per_cm": ["27i"]}, {"point": "intermediate 1", "what": "an adduct", "molecules": "Si₃H₈F⁻ + H₂O₂ + 3 H₂O", "free_energy_at_25_C_kJ_per_mol": {"ωB97M-V": 69.2, "PBE0-D3(BJ)": 69.6, "r²SCAN-D4": 68.2, "LC-ωPBE-D3(BJ)": 80.7, "CCSD(T)": 79.8, "ωB97M-V in C-PCM": 59.7}, "energy_without_thermal_terms_by_ωB97M-V_kJ_per_mol": -2.9, "centre": "Si2", "centre's_charge": 0.49, "centre's_neighbours": [{"atoms": "Si2–H4", "group": "H, which leaves", "length_ang": 1.491, "bond_order": 0.91, "charge": -0.16}, {"atoms": "Si2–Si1", "group": "SiH₃", "length_ang": 2.453, "bond_order": 0.84, "charge": 0.2, "angle_from_the_leaving_atom": 93}, {"atoms": "Si2–Si3", "group": "SiH₃", "length_ang": 2.345, "bond_order": 0.97, "charge": 0.33, "angle_from_the_leaving_atom": 121}, {"atoms": "Si2–F7", "group": "F", "length_ang": 1.918, "bond_order": 0.26, "charge": -0.67, "hydrogen_bonds_accepted": 1, "angle_from_the_leaving_atom": 86}, {"atoms": "Si2–H14", "group": "H", "length_ang": 1.496, "bond_order": 0.89, "charge": -0.18, "angle_from_the_leaving_atom": 119}]}, {"point": "saddle 2", "what": "Between the two ends of its descents, H4–O6 forms, Si2–H4 breaks, O5–O6 breaks and H25 moves from O10 to O5.", "unstable_mode_per_cm": "729i", "that_mode_mostly_changes": ["H4–O6", "Si2–H4", "O5–O6"], "free_energy_at_25_C_kJ_per_mol": {"ωB97M-V": 142.3, "PBE0-D3(BJ)": 124.2, "r²SCAN-D4": 93.0, "LC-ωPBE-D3(BJ)": 168.7, "CCSD(T)": 138.8, "ωB97M-V in C-PCM": 137.8}, "energy_without_thermal_terms_by_ωB97M-V_kJ_per_mol": 79.0, "centre": "Si2", "centre's_charge": 0.53, "centre's_neighbours": [{"atoms": "Si2–H4", "group": "H, which leaves", "length_ang": 1.659, "bond_order": 0.57, "charge": -0.21}, {"atoms": "Si2–Si1", "group": "SiH₃", "length_ang": 2.344, "bond_order": 0.95, "charge": 0.34, "angle_from_the_leaving_atom": 82}, {"atoms": "Si2–Si3", "group": "SiH₃", "length_ang": 2.346, "bond_order": 0.96, "charge": 0.34, "angle_from_the_leaving_atom": 83}, {"atoms": "Si2–F7", "group": "F", "length_ang": 1.763, "bond_order": 0.37, "charge": -0.7, "hydrogen_bonds_accepted": 0, "angle_from_the_leaving_atom": 179}, {"atoms": "Si2–H14", "group": "H", "length_ang": 1.497, "bond_order": 0.89, "charge": -0.18, "angle_from_the_leaving_atom": 89}], "other_changing_bonds": [{"atoms": "H4–O6", "length_ang": 1.696, "bond_order": 0.16}, {"atoms": "O5–O6", "length_ang": 1.664, "bond_order": 0.79}], "other_imaginary_modes_counted_as_real_per_cm": ["7i"]}, {"point": "the products' complex", "molecules": "Si₃H₈O + F⁻ + 4 H₂O", "free_energy_at_25_C_kJ_per_mol": {"ωB97M-V": -370.2, "PBE0-D3(BJ)": -370.5, "r²SCAN-D4": -373.7, "LC-ωPBE-D3(BJ)": -368.1, "CCSD(T)": -377.3, "ωB97M-V in C-PCM": -370.4}, "energy_without_thermal_terms_by_ωB97M-V_kJ_per_mol": -451.9, "centre": "Si2", "centre's_charge": 0.69, "centre's_neighbours": [{"atoms": "Si2–H4", "group": "H(O), which leaves", "length_ang": 2.327, "bond_order": 0, "charge": 0.38}, {"atoms": "Si2–Si1", "group": "SiH₃", "length_ang": 2.354, "bond_order": 0.96, "charge": 0.35}, {"atoms": "Si2–Si3", "group": "SiH₃", "length_ang": 2.358, "bond_order": 0.95, "charge": 0.33}, {"atoms": "Si2–O5", "group": "OH", "length_ang": 1.662, "bond_order": 0.76, "charge": -0.92, "hydrogen_bonds_accepted": 1}, {"atoms": "Si2–H14", "group": "H", "length_ang": 1.489, "bond_order": 0.92, "charge": -0.14}]}], "barrier": {"at_25_C_kJ_per_mol": {"ωB97M-V": 142.3, "PBE0-D3(BJ)": 124.2, "r²SCAN-D4": 93.0, "LC-ωPBE-D3(BJ)": 168.7, "CCSD(T)": 138.8, "ωB97M-V in C-PCM": 137.8}, "range_over_the_methods_kJ_per_mol": 75.7, "that_range_as_percent_of_ωB97M-V's_barrier": 53, "by_ωB97M-V_it_runs": "from the separate reactants to saddle 2", "its_parts_by_ωB97M-V_kJ_per_mol": {"energy_in_a_vacuum": 40.6, "the_continuum": 38.3, "zero_point_energy": 3.3, "thermal_enthalpy": -4.0, "minus_T_times_entropy": 64.2}, "the_same_rise_by_the_structures'_B3LYP-D4_kJ_per_mol": 138.7}, "rates": [{"celsius": 25, "barrier_by_ωB97M-V_kJ_per_mol": 142.3, "log10_of_the_rate_per_second_with_1_mol_per_L_of_etchant_with_its_parts_together": {"ωB97M-V": -12.1, "PBE0-D3(BJ)": -9.0, "r²SCAN-D4": -3.5, "LC-ωPBE-D3(BJ)": -16.8, "CCSD(T)": -11.5, "ωB97M-V in C-PCM": -11.3}}, {"celsius": 80, "barrier_by_ωB97M-V_kJ_per_mol": 153.5, "log10_of_the_rate_per_second_with_1_mol_per_L_of_etchant_with_its_parts_together": {"ωB97M-V": -9.8, "PBE0-D3(BJ)": -7.2, "r²SCAN-D4": -2.5, "LC-ωPBE-D3(BJ)": -13.7, "CCSD(T)": -9.3, "ωB97M-V in C-PCM": -9.2}}], "another_path": {"mechanism": "oxidation in several steps", "points": ["the reactants' complex", {"point": "saddle 3", "what": "Between the two ends of its descents, Si2–O6 forms, H19 moves from O8 to F7 and H20 moves from O6 to O8.", "unstable_mode_per_cm": "169i", "that_mode_mostly_changes": ["O6–H20", "O8–H19", "Si2–O6", "F7–H19"], "free_energy_at_25_C_kJ_per_mol": {"ωB97M-V": 95.7, "PBE0-D3(BJ)": 92.5, "r²SCAN-D4": 81.9, "LC-ωPBE-D3(BJ)": 103.1, "CCSD(T)": 106.4, "ωB97M-V in C-PCM": 87.8}, "energy_without_thermal_terms_by_ωB97M-V_kJ_per_mol": 30.0, "centre": "Si2", "centre's_charge": 0.3, "centre's_neighbours": [{"atoms": "Si2–H4", "group": "H, which leaves", "length_ang": 1.542, "bond_order": 0.82, "charge": -0.24}, {"atoms": "Si2–Si1", "group": "SiH₃", "length_ang": 2.348, "bond_order": 0.98, "charge": 0.37, "angle_from_the_leaving_atom": 95}, {"atoms": "Si2–Si3", "group": "SiH₃", "length_ang": 2.34, "bond_order": 0.99, "charge": 0.38, "angle_from_the_leaving_atom": 95}, {"atoms": "Si2–O6", "group": "O(O)", "length_ang": 2.201, "bond_order": 0.19, "charge": -0.51, "hydrogen_bonds_accepted": 2, "angle_from_the_leaving_atom": 176}, {"atoms": "Si2–H14", "group": "H", "length_ang": 1.487, "bond_order": 0.93, "charge": -0.14, "angle_from_the_leaving_atom": 98}], "other_changing_bonds": [{"atoms": "O6–H20", "length_ang": 1.425, "bond_order": 0.26}, {"atoms": "F7–H19", "length_ang": 1.11, "bond_order": 0.44}, {"atoms": "O8–H19", "length_ang": 1.244, "bond_order": 0.39}, {"atoms": "O8–H20", "length_ang": 1.067, "bond_order": 0.59}]}, {"point": "intermediate 2", "what": "an adduct", "molecules": "Si₃H₉O₂⁻ + HF + 3 H₂O", "free_energy_at_25_C_kJ_per_mol": {"ωB97M-V": 90.2, "PBE0-D3(BJ)": 87.8, "r²SCAN-D4": 80.5, "LC-ωPBE-D3(BJ)": 98.6, "CCSD(T)": 98.5, "ωB97M-V in C-PCM": 77.5}, "energy_without_thermal_terms_by_ωB97M-V_kJ_per_mol": 18.8, "centre": "Si2", "centre's_charge": 0.35, "centre's_neighbours": [{"atoms": "Si2–H4", "group": "H, which leaves", "length_ang": 1.498, "bond_order": 0.91, "charge": -0.16}, {"atoms": "Si2–Si1", "group": "SiH₃", "length_ang": 2.345, "bond_order": 0.98, "charge": 0.36, "angle_from_the_leaving_atom": 118}, {"atoms": "Si2–Si3", "group": "SiH₃", "length_ang": 2.355, "bond_order": 0.95, "charge": 0.35, "angle_from_the_leaving_atom": 123}, {"atoms": "Si2–O6", "group": "O(O)", "length_ang": 2.016, "bond_order": 0.28, "charge": -0.52, "hydrogen_bonds_accepted": 2, "angle_from_the_leaving_atom": 85}, {"atoms": "Si2–H14", "group": "H", "length_ang": 1.561, "bond_order": 0.78, "charge": -0.26, "angle_from_the_leaving_atom": 95}]}, {"point": "saddle 4", "what": "Between the two ends of its descents, H4–O6 forms, Si2–H4 breaks, O5–O6 breaks and H23 moves from F7 to O5.", "unstable_mode_per_cm": "691i", "that_mode_mostly_changes": ["H4–O6", "F7–H23", "O5–H23", "O5–O6"], "free_energy_at_25_C_kJ_per_mol": {"ωB97M-V": 148.9, "PBE0-D3(BJ)": 128.3, "r²SCAN-D4": 94.5, "LC-ωPBE-D3(BJ)": 173.5, "CCSD(T)": 146.6, "ωB97M-V in C-PCM": 138.1}, "energy_without_thermal_terms_by_ωB97M-V_kJ_per_mol": 84.7, "centre": "Si2", "centre's_charge": 0.52, "centre's_neighbours": [{"atoms": "Si2–H4", "group": "H, which leaves", "length_ang": 1.566, "bond_order": 0.65, "charge": -0.12}, {"atoms": "Si2–Si1", "group": "SiH₃", "length_ang": 2.418, "bond_order": 0.86, "charge": 0.27, "angle_from_the_leaving_atom": 89}, {"atoms": "Si2–Si3", "group": "SiH₃", "length_ang": 2.349, "bond_order": 0.96, "charge": 0.32, "angle_from_the_leaving_atom": 119}, {"atoms": "Si2–O6", "group": "O(O)", "length_ang": 1.816, "bond_order": 0.45, "charge": -0.56, "hydrogen_bonds_accepted": 1, "angle_from_the_leaving_atom": 62}, {"atoms": "Si2–H14", "group": "H", "length_ang": 1.497, "bond_order": 0.89, "charge": -0.17, "angle_from_the_leaving_atom": 127}], "other_changing_bonds": [{"atoms": "H4–O6", "length_ang": 1.757, "bond_order": 0.19}, {"atoms": "O5–O6", "length_ang": 1.68, "bond_order": 0.72}, {"atoms": "O5–H23", "length_ang": 1.137, "bond_order": 0.49}, {"atoms": "F7–H23", "length_ang": 1.22, "bond_order": 0.34}]}, "the products' complex"], "barrier_at_25_C_kJ_per_mol": {"ωB97M-V": 148.9, "PBE0-D3(BJ)": 128.3, "r²SCAN-D4": 94.5, "LC-ωPBE-D3(BJ)": 173.5, "CCSD(T)": 146.6, "ωB97M-V in C-PCM": 138.1}}, "net_reaction": {"about": "That bond's reaction with the neutral reagent, between separate molecules in the continuum with no explicit water, each at 1 mol/L but for water, which is pure. The path's own products may differ from these, as by taking up water. Against eight measured equilibria, ωB97M-V's net reactions are 28 kJ/mol (109%) too favourable for the four in which HF replaces a borate's OH, and 6 (47%) off on average for the rest.", "smiles": "OO + [SiH3][SiH2][SiH3] >> O + O[SiH]([SiH3])[SiH3]", "free_energy_at_25_C_kJ_per_mol": {"ωB97M-V": -398.8, "PBE0-D3(BJ)": -393.0, "r²SCAN-D4": -395.1, "LC-ωPBE-D3(BJ)": -399.4, "CCSD(T)": -409.6, "ωB97M-V in C-PCM": -396.2}, "energy_without_thermal_terms_by_ωB97M-V_kJ_per_mol": -415.7}, "other_saddles_or_held_points": {"about": "These are the structures' own B3LYP-D4 energies, with no thermal terms, above the reactants' complex. None is on the paths above.", "list": [{"between": ["the reactants' complex", "the products' complex"], "is_a_saddle": true, "energy_kJ_per_mol": 108.4, "changing_bonds_ang": ["Si–H 1.57", "Si–O 1.83", "H–O 1.75", "O–O 1.69", "O–H 1.27", "F–H 1.09"]}]}, "starts_in_the_search": 7676, "series": ["Si–H, with H or SiH₃ on the centre, in which what changes is the number of SiH₃ groups on the centre", "MH–H with two M′H₃ groups, in which what changes is the elements M and M′", "SiH(SiH₃)₂–H with each etchant"], "structures_ang": {"the separate cluster": ["Si 0.111 -1.782 0.814", "Si -0.860 0.305 0.353", "Si 0.521 1.559 -1.073", "H 0.327 -2.533 -0.451", "H 1.427 -1.596 1.481", "H -0.759 -2.597 1.703", "H -2.189 0.105 -0.289", "H -1.071 1.049 1.626", "H -0.070 2.893 -1.359", "H 0.709 0.839 -2.360", "H 1.854 1.757 -0.445"], "the reactants' complex": ["Si 2.908 0.470 -0.031", "Si 0.907 1.695 -0.015", "Si 0.191 2.129 -2.207", "H 1.137 2.990 0.685", "O -0.293 -3.054 1.510", "O 0.757 -2.203 0.996", "F -2.214 -1.424 1.796", "O -2.476 -0.681 -0.659", "O -1.698 0.602 3.349", "O -0.198 -1.900 -1.506", "H 2.755 -0.776 -0.825", "H 3.982 1.290 -0.653", "H 3.335 0.109 1.347", "H -0.147 0.957 0.728", "H -1.140 2.792 -2.222", "H 0.093 0.860 -2.976", "H 1.168 3.017 -2.893", "H -1.057 -2.405 1.660", "H 0.495 -2.094 0.040", "H -2.407 -0.927 0.310", "H -2.452 0.287 -0.678", "H -1.886 -0.169 2.746", "H -1.063 1.142 2.857", "H 0.324 -1.312 -2.072", "H -1.022 -1.391 -1.286"], "saddle 1": ["Si -3.622 -0.736 0.580", "Si -1.369 -0.722 1.410", "Si -1.322 1.501 2.139", "H -1.485 -1.808 2.414", "O 1.948 1.565 0.403", "O 2.485 0.269 0.736", "F 0.733 -0.802 2.114", "O 3.506 -1.057 -1.420", "O 0.305 1.074 -1.676", "O 1.933 -0.192 -3.466", "H -3.999 -2.011 -0.110", "H -3.889 0.343 -0.423", "H -4.656 -0.545 1.645", "H -0.681 -1.052 0.134", "H -0.209 1.878 3.049", "H -2.598 1.812 2.848", "H -1.271 2.403 0.954", "H 1.348 1.375 -0.373", "H 1.748 -0.167 1.310", "H 3.110 -0.605 -0.632", "H 3.427 -2.005 -1.232", "H 0.838 0.613 -2.373", "H -0.319 0.402 -1.360", "H 1.506 -0.949 -3.894", "H 2.529 -0.584 -2.776"], "intermediate 1": ["Si -3.611 -0.648 0.589", "Si -1.300 -0.737 1.408", "Si -1.358 1.497 2.115", "H -1.603 -1.846 2.357", "O 2.469 0.248 0.777", "O 1.940 1.545 0.439", "F 0.519 -0.902 1.991", "O 3.611 -0.990 -1.399", "O 0.327 0.998 -1.630", "O 1.982 -0.205 -3.439", "H -4.036 -1.902 -0.126", "H -3.908 0.440 -0.405", "H -4.667 -0.465 1.642", "H -0.783 -1.063 0.043", "H -0.215 1.978 2.942", "H -2.598 1.741 2.909", "H -1.445 2.391 0.924", "H 1.711 -0.200 1.261", "H 1.359 1.354 -0.354", "H 3.179 -0.585 -0.607", "H 3.613 -1.943 -1.225", "H 0.868 0.555 -2.333", "H -0.235 0.291 -1.270", "H 1.581 -0.983 -3.856", "H 2.601 -0.568 -2.754"], "saddle 2": ["Si -0.655 1.977 3.248", "Si 0.644 1.812 1.304", "Si 2.206 0.068 1.151", "H -0.439 0.601 0.970", "O -2.293 -1.780 -0.507", "O -1.396 -0.608 0.263", "F 1.790 3.097 1.682", "O 1.140 -1.163 -2.981", "O -0.682 0.654 -2.045", "O -0.678 -3.065 -2.271", "H -0.229 2.969 4.282", "H -0.695 0.647 3.924", "H -2.067 2.314 2.900", "H 0.199 2.510 0.057", "H 3.626 0.406 1.472", "H 2.217 -0.514 -0.223", "H 1.810 -1.036 2.073", "H -3.059 -1.252 -0.789", "H -1.097 -0.137 -0.566", "H 0.533 -1.911 -2.742", "H 1.853 -1.204 -2.325", "H -0.244 1.469 -1.753", "H 0.040 0.088 -2.417", "H -1.211 -3.361 -3.025", "H -1.312 -2.581 -1.680"], "the products' complex": ["Si 2.520 -0.976 -1.994", "Si 0.323 -0.129 -1.964", "Si 0.321 2.049 -1.060", "H -0.443 -1.483 -0.234", "O -0.722 -1.135 -1.155", "O -2.237 -0.809 2.165", "F -0.082 -1.947 1.112", "O -3.171 -0.073 -0.408", "O 1.621 -0.261 2.118", "O -0.568 1.307 2.973", "H 3.381 -0.098 -2.832", "H 3.086 -1.004 -0.618", "H 2.571 -2.356 -2.548", "H -0.180 -0.043 -3.363", "H 1.091 2.112 0.209", "H -1.068 2.509 -0.786", "H 0.946 2.994 -2.026", "H -3.074 0.886 -0.510", "H -1.444 -1.297 1.823", "H -2.686 -0.511 1.345", "H -2.326 -0.445 -0.757", "H 1.009 -0.929 1.699", "H 2.110 0.129 1.378", "H -1.248 0.637 2.732", "H 0.269 0.871 2.700"], "saddle 3": ["Si -1.050 1.257 -2.274", "Si -0.045 2.240 -0.394", "Si 2.291 2.170 -0.267", "H -0.096 3.675 -0.956", "O 0.302 0.117 1.759", "O -0.122 0.176 0.367", "F 0.432 -3.607 0.506", "O 1.158 -1.696 -0.661", "O -0.904 -2.298 2.426", "O -2.634 -0.824 0.619", "H -0.896 -0.219 -2.398", "H -0.470 1.865 -3.506", "H -2.513 1.545 -2.300", "H -0.821 2.489 0.850", "H 2.886 0.886 0.188", "H 2.806 3.240 0.638", "H 2.854 2.463 -1.618", "H -0.131 -0.714 2.076", "H 0.775 -2.722 -0.070", "H 0.621 -0.867 -0.257", "H 0.904 -1.753 -1.596", "H -0.756 -2.680 3.304", "H -0.424 -2.884 1.794", "H -1.755 -0.396 0.450", "H -2.411 -1.462 1.320"], "intermediate 2": ["Si 2.451 1.669 -0.741", "Si 1.944 -0.180 0.609", "Si 0.282 0.066 2.259", "H 2.562 -1.500 0.260", "O 0.949 -1.239 -1.893", "O 0.450 -0.770 -0.610", "F -1.160 2.997 0.158", "O -1.412 1.022 -1.210", "O -1.527 -2.514 -0.100", "O -3.475 -0.622 -0.446", "H 3.843 1.576 -1.278", "H 2.417 2.908 0.089", "H 1.557 1.905 -1.909", "H 3.050 0.205 1.640", "H 0.466 -0.975 3.313", "H 0.484 1.381 2.933", "H -1.145 0.000 1.841", "H 1.542 -1.970 -1.635", "H -1.269 2.153 -0.406", "H -0.671 0.376 -1.013", "H -2.232 0.520 -0.972", "H -1.455 -2.825 0.815", "H -0.750 -1.901 -0.229", "H -2.850 -1.379 -0.304", "H -4.053 -0.903 -1.171"], "saddle 4": ["Si -3.757 1.133 1.258", "Si -1.610 0.921 0.167", "Si -0.300 1.819 1.897", "H -1.819 -0.630 0.097", "O 0.915 0.697 -1.491", "O -0.380 -0.063 -0.735", "F 1.310 -0.789 -3.278", "O 1.155 -2.152 0.346", "O 1.925 -3.090 -2.158", "O 2.835 -0.001 0.250", "H -4.152 2.546 1.565", "H -4.878 0.571 0.440", "H -3.819 0.402 2.563", "H -1.861 1.915 -0.924", "H -0.182 0.836 3.012", "H 1.089 2.187 1.497", "H -0.936 3.042 2.464", "H 1.643 0.523 -0.824", "H 2.885 -3.205 -2.234", "H 1.452 -2.580 -0.492", "H 0.488 -1.496 0.041", "H 1.730 -2.238 -2.630", "H 1.102 -0.018 -2.356", "H 2.818 0.510 1.074", "H 2.349 -0.841 0.451"]}, "run_times": ["search by a learned potential (OrbMol-v2) plus a model of solvation (25 atoms): 694 s on 32 vCPUs (AMD EPYC).", "convergence of saddles, with the descents to their ends, by B3LYP-D4 in C-PCM water, in PySCF, 5 runs (25 atoms): 347 to 3,877 s each on 8 vCPUs (AMD EPYC).", "relaxation of the lowest candidates by B3LYP-D4 in C-PCM water, in PySCF, 4 runs (25 atoms): 302 to 372 s each on 8 vCPUs (AMD EPYC).", "vibrations by B3LYP-D4 in C-PCM water, in PySCF, 8 runs (25 atoms): 425 to 817 s each on 16 vCPUs (AMD EPYC, Intel Xeon).", "def2-TZVPD single points in PySCF, in four functionals in SMD water, and in ωB97M-V also in C-PCM and a vacuum, 16 runs (3 to 25 atoms): 18 to 973 s each on 4 vCPUs (AMD EPYC, Intel Xeon).", "search by a learned potential (OrbMol-v2) plus a model of solvation, 3 runs (11 to 14 atoms): 17 to 355 s each on 16 vCPUs (AMD EPYC).", "relaxation of the lowest candidates by B3LYP-D4 in C-PCM water, in PySCF, 5 runs (3 to 14 atoms): 17 to 152 s each on 4 vCPUs (AMD EPYC).", "vibrations by B3LYP-D4 in C-PCM water, in PySCF, 5 runs (3 to 14 atoms): 7 to 247 s each on 4 vCPUs (AMD EPYC).", "search by a learned potential (OrbMol-v2) plus a model of solvation, 2 runs (3 to 4 atoms): 10 to 60 s each on 4 vCPUs (AMD EPYC)."]}